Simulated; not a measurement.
{"formula": "Cs2SrYbAs2", "space_group": "P-4m2", "property": "refractive index and optical absorption", "method": {"name": "r²SCAN+rVV10 by independent particles, moved to HSE06's gap, without excitons, local fields, phonons or spin–orbit coupling", "program": "dft"}, "notes": ["The remaining notes are on the crystal's structure and ground state.", "r²SCAN binds trivalent Yb too weakly, by about 0.6 eV for each Yb atom beyond its usual error, and divalent YbCl₂ by 0.4, in our tests against measurement.", "r²SCAN puts ytterbium's filled 4f states too high, so the real gap may be much wider than r²SCAN's."], "caution": "Some of these results are doubtful; see the notes after them.", "values": {"refractive_index_at_589_nm": null, "onset_of_direct_absorption_at_1_per_μm_eV": null}, "structure": {"cell": {"a": 5.261, "c": 8.246}, "sites": [["Cs", "2g", 0, 0.5, 0.3763], ["Sr", "1a", 0, 0, 0], ["Yb", "1b", 0.5, 0.5, 0], ["As", "2g", 0, 0.5, 0.8178]], "relaxed_in": "r²SCAN+rVV10", "starting_structure": "a calculated one from the Open Quantum Materials Database"}, "ground_state": {"method": "r²SCAN+rVV10", "program": "dft", "energy_above_hull_meV_per_atom": 30, "magnetic_order": "none"}, "notes_on_the_results": {"notes": ["The unshifted direct gap is under 0.15 eV. The dipoles grow as one over that gap, and a shift doesn't shrink them, so the absorption near the edge can be far too high. So none of the figures in these notes is given as a value.", "Optical spectrum by independent particles, in the DFT code with r²SCAN+rVV10, without excitons, local fields, phonons or spin–orbit coupling. Every transition is moved up by 1.54 eV, which makes the least direct gap 1.62 eV, as in HSE06. The band gap in HSE06 is 1.51 eV, and without phonons nothing is absorbed between the two.", "The transition across r²SCAN+rVV10's least direct gap, at Γ, is forbidden or nearly so: its Kane energy 2|p|²/m is under 0.01 eV. The first one at that point whose mean Kane energy is 1 eV or more lies 2.42 eV higher.", "Averaged over polarisations, absorption reaches 1 per μm (10⁴ cm⁻¹) at 1.65 eV, which is 0.14 eV above the band gap of 1.51 eV, and 10 per μm at 2.39 eV. At 589 nm (2.10 eV) it is 6.4 per μm.", "The polarisations' onsets lie close together: their spread, from where one reaches 1 per μm to where all do, is 0.03 eV.", "Up to 9 eV, the mean ε₂, smoothed by 0.1 eV, has peaks of 2.5 at 2.6 eV, 9.3 at 5.1 eV and 10 at 5.8 eV.", "With the ions held, the mean permittivity is 5.61 in the static limit, for a long-wave index of 2.37 and a birefringence of 0.005. At 589 nm the mean refractive index is 2.58 (2.56 across c and 2.63 along c), with a birefringence of 0.076. That photon's energy lies above the direct gap, so the index there is the real part of a complex one, and can change fast with the wavelength. The mean index doesn't rise from 656 nm to 486, where it is 2.56 and 2.55, so it has no Abbe number.", "Sunlight (AM1.5G) offers 28.8 mA/cm² above the band gap of 1.51 eV, of which a film 500 nm thick on a mirror, with no reflection at its front, absorbs 23.7 by direct transitions. With only the radiative loss of a perfect absorber with that gap, the film's efficiency would be 26.2%.", "The shift exceeds the gap that it corrects, so the strength of the absorption near the edge is uncertain. r²SCAN+rVV10 misplaces the f levels of Yb, so the transitions from or to them are unreliable.", "The remaining notes are on the crystal's structure and ground state.", "Spin–orbit coupling takes the ground state's density of states at the Fermi level from 0.00 to 6.77 per eV per atom."], "on_the_method": {"known_error": "Our tests don't cover a spectrum that fails its checks."}}, "run_times": {"this_property": ["HSE06 single point with band energies (6 atoms, 64 k-points, bands at 2 k-points): 41 s on 16 vCPUs (AMD EPYC).", "r²SCAN+rVV10 single point with independent-particle optics (6 atoms, 256 k-points, 90 bands, k·p interpolation between the k-points): 60 s on 4 vCPUs (Intel Xeon).", "r²SCAN+rVV10 single point with independent-particle optics (6 atoms, 256 k-points, 1 k-point for the optics, 19 empty bands): 40 s on 4 vCPUs (Intel Xeon).", "Together these used 18 vCPU-minutes."]}}